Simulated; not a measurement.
{"formula": "V2Ru3Ge2", "space_group": "R3m", "property": "elastic stiffness", "method": {"name": "r²SCAN, from the stresses under strains of about 2% with the atoms relaxed, at 0 K", "program": "dft", "known_error": "In our tests of r²SCAN on semiconductors and insulators without moments, the bulk modulus was typically 6% from the measured one (167 crystals), and the shear modulus 4%, mostly too high (57)."}, "notes": ["The constants are the independent ones, in Voigt's notation, with x along a and y in the plane of a and b.", "The first three moduli are a polycrystal's, as Hill's means of Reuss's and Voigt's bounds, and they give the sound speeds and the Debye temperature. The hydrostatic bulk modulus is a single crystal's, in the limit of zero pressure. The minimum conductivity is Cahill's estimate of what vibrations alone would carry in the same solid fully disordered, at high temperature, and isn't the crystal's.", "An elastically stable crystal can still have unstable vibrations.", "The remaining notes are on the crystal's structure and ground state.", "In an intermetallic compound, boride, carbide or silicide of a transition metal, the gap in r²SCAN can be too wide as well as too narrow."], "structure": {"cell": {"a": 4.164, "c": 20.219}, "sites": [["V", "3a", 0, 0, 0], ["V", "3a", 0, 0, 0.4894], ["Ru", "3a", 0, 0, 0.1208], ["Ru", "3a", 0, 0, 0.6182], ["Ru", "3a", 0, 0, 0.87], ["Ge", "3a", 0, 0, 0.2539], ["Ge", "3a", 0, 0, 0.7401]], "relaxed_in": "r²SCAN", "starting_structure": "a calculated one from the Open Quantum Materials Database"}, "values": {"bulk_modulus_GPa": 229, "shear_modulus_GPa": 95.2, "young_modulus_GPa": 251, "poisson_ratio": 0.32, "elastically_stable": true, "elastic_constants_GPa": {"C11": 375, "C12": 168, "C13": 153, "C33": 366, "C44": 81.7, "C14": -7.1}, "density_g_per_cm3": 9.03, "hydrostatic_bulk_modulus_GPa": 229, "bulk_modulus_bounds_GPa": [229, 229], "shear_modulus_bounds_GPa": [94.2, 96.2], "universal_anisotropy_index": 0.11, "bulk_over_shear_modulus": 2.41, "young_moduli_along_x_y_z_GPa": [275, 275, 280], "linear_compressibilities_along_x_y_z_per_TPa": [1.4, 1.4, 1.56], "longitudinal_sound_speed_km_per_s": 6.28, "transverse_sound_speed_km_per_s": 3.25, "mean_sound_speed_km_per_s": 3.63, "debye_temperature_K": 444, "minimum_lattice_thermal_conductivity_W_per_m_K": 1.2}, "ground_state": {"method": "r²SCAN", "program": "dft", "energy_above_hull_meV_per_atom": 12, "magnetic_order": "none"}, "run_times": {"this_property": ["r²SCAN relaxation in a fixed cell for the elastic constants, 4 runs (7 atoms, 16×16×16 k-mesh): from 5.8 min (5 steps) to 8.0 min (6 steps) on 16 vCPUs (AMD EPYC), summing to 27 min."]}}